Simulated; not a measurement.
{"formula": "C7H10Al3FNO12P3", "space_group": "P-1", "property": "point defect", "of": {"defect": "Al vacancy", "site": ["Al", "2i", 0.1645, 0.6328, 0.0703]}, "method": {"name": "r²SCAN+rVV10 supercell at one k-point, searched from several starting structures in PBEsol, corrected for its size, and set against HSE06's band edges", "program": "VASP 6.6.1, with our DFT code for the band edges and the permittivity, and pydefect 0.10.1 for the correction"}, "notes": ["Charges from +3 to −3 were calculated, in a supercell of 74 atoms whose images lie 9.1 Å apart. There, at one mean-value k-point, away from Γ, VASP relaxed 25 defect structures with PBEsol, and then, with r²SCAN+rVV10, the best at each charge that the defect held. A relaxation stops, often at its first step in the second functional, once it is predicted to gain under 4 meV more in the first or 8 meV in the second, and that gain is counted. One that runs out of steps may have up to 50 meV left. The size correction (after Kumagai and Oba) uses a static permittivity of 4.2 to 4.7 by axis. Of two sites it is on the one that is lowest at a charge of +1, by 0.44 eV in PBEsol. Its other charges were started only there, and on another site its levels may differ.", "Each charge's spin was chosen at a k-point that splits degenerate levels, and in PBEsol unless another came close there, so a higher one may be the true one. Only the nearest neighbours are listed, so longer bonds may be left out.", "The remaining notes are on the crystal's structure and ground state.", "The gap in r²SCAN+rVV10 is typically 20 to 30% too narrow, by our tests."], "caution": "Some of these results are doubtful; see the notes after them.", "values": {"stable_charges": null, "transition_levels": null, "formation_energy_with_fermi_level_at_valence_band_top_eV": null, "formation_energy_with_fermi_level_in_mid_gap_eV": null}, "structure": {"cell": {"a": 9.127, "b": 9.265, "c": 9.326, "alpha": 77.93, "beta": 88.15, "gamma": 87.01}, "sites": [["N", "2i", 0.1557, 0.1174, 0.2872], ["H", "2i", 0.0147, 0.7273, 0.7645], ["H", "2i", 0.0354, 0.0973, 0.1074], ["H", "2i", 0.0495, 0.8417, 0.3757], ["H", "2i", 0.0679, 0.1418, 0.7755], ["H", "2i", 0.0656, 0.425, 0.4084], ["H", "2i", 0.095, 0.0186, 0.6566], ["H", "2i", 0.1834, 0.9656, 0.1517], ["H", "2i", 0.2819, 0.3293, 0.5671], ["H", "2i", 0.3294, 0.9665, 0.345], ["H", "2i", 0.4169, 0.0999, 0.5338], ["Al", "2i", 0.1645, 0.6328, 0.0703], ["Al", "2i", 0.3696, 0.6039, 0.6609], ["Al", "2i", 0.4375, 0.1312, 0.9062], ["C", "2i", 0.0111, 0.0802, 0.7083], ["C", "2i", 0.0818, 0.2433, 0.3018], ["C", "2i", 0.0924, 0.0235, 0.1965], ["C", "2i", 0.127, 0.3241, 0.3993], ["C", "2i", 0.248, 0.2721, 0.4848], ["C", "2i", 0.2761, 0.0675, 0.3658], ["C", "2i", 0.3238, 0.1431, 0.4667], ["P", "2i", 0.189, 0.3909, 0.8957], ["P", "2i", 0.3496, 0.8316, 0.8609], ["P", "2i", 0.3827, 0.6418, 0.321], ["O", "2i", 0.0231, 0.3726, 0.8946], ["O", "2i", 0.1951, 0.7818, 0.9244], ["O", "2i", 0.224, 0.4665, 0.0219], ["O", "2i", 0.2299, 0.4936, 0.7486], ["O", "2i", 0.2452, 0.6561, 0.2286], ["O", "2i", 0.2668, 0.2417, 0.9128], ["O", "2i", 0.3257, 0.6485, 0.4764], ["O", "2i", 0.3488, 0.9985, 0.8131], ["O", "2i", 0.3754, 0.7668, 0.7218], ["O", "2i", 0.46, 0.4904, 0.3219], ["O", "2i", 0.4623, 0.7653, 0.9767], ["O", "2i", 0.4871, 0.7647, 0.2691], ["F", "2i", 0.3957, 0.9993, 0.0807]], "relaxed_in": "r²SCAN+rVV10", "starting_structure": "a measured one from the Crystallography Open Database"}, "ground_state": {"method": "r²SCAN+rVV10", "program": "our DFT code", "energy_above_hull_meV_per_atom": 82, "magnetic_order": "none"}, "notes_on_the_results": {"notes": ["The band edges are HSE06's, by our DFT code, 5.2 eV apart. Aligned by the mean electrostatic potential, HSE06's valence-band top lies 0.84 eV below r²SCAN+rVV10's, and its conduction-band bottom 0.41 eV above r²SCAN+rVV10's, whose gap is 3.93 eV with the supercell's settings. Unless it is said below, a deep level stays put while those edges move, so its depth changes by that edge's shift.", "The defect's levels aren't settled, since at a charge of +3, +2 and −3 the whole cell rearranged. Started from the same rearrangement, the perfect supercell gains nothing that matters in PBEsol, so the rearrangement is the defect's own, and reaches too far for this cell.", "The study goes on without counting those runs of the defect, so none of the numbers below is settled. That leaves no calculated state at a charge of +3, +2 and −3, though one there may be stable. It may lie far lower, so any formation energy below may be far too high, and any charge beyond those that were calculated is a guess. As the Fermi level rises through the gap, the defect's charge goes from +1 to 0, then −1, then −2. (+1/0) lies 0.72 eV above the valence-band top and 4.47 eV below the conduction-band bottom. (0/−1) lies 2.10 eV above the valence-band top and 3.09 eV below the conduction-band bottom. (−1/−2) lies 3.13 eV above the valence-band top and 2.05 eV below the conduction-band bottom.", "At a charge of +1, one O atom nearby moves 1.2 Å, and then has 1 O at 1.53 Å and 1 P at 1.68 Å, while 4 other O atoms move 0.7 to 1.2 Å, and 4 atoms have between them formed 2 O–O bonds of 1.52 Å. At a charge of 0, with three unpaired electrons and 72% of the atoms' spin on four O, its 4 nearest O (at first 1.74 Å away) move by up to 0.2 Å outwards and 0.2 Å inwards. At a charge of −1, with two unpaired electrons and 79% of the atoms' spin on five O, its 4 nearest O (at first 1.74 Å away) move by up to 0.3 Å outwards. At a charge of −2, with one unpaired electron and 66% of the atoms' spin on four O, its 4 nearest O (at first 1.74 Å away) move by 0.1 to 0.3 Å outwards.", "Formation energy, not settled: 8.57 eV with the Fermi level in mid-gap (8.35 eV at the valence-band top and 3.92 eV at the conduction-band bottom), with a chemical potential, counted from the element at 0 K, of −4.92 eV for Al, in equilibrium with elemental C, solid CH₄ from the Materials Project, solid AlPO₄ from the Materials Project, solid NH₄AlF₄ from the Materials Project, solid (NH₄)₃Al₂(PO₄)₃ from the Materials Project and solid Al(H₂PO₄)₂F from the Materials Project. By these energies the crystal can't form from F₂, H₂, N₂ and O₂ at 1000 K and 1 bar (−1.09 eV for F, −0.71 eV for H, −1.03 eV for N and −1.10 eV for O), so, of the growths that its competing phases allow, the one that needs the least of those gases is taken, whether or not it is the best. Under the conditions that favour it least, it costs 0.65 eV more. These energies put the crystal 82 meV per atom above its competing phases of other formulas, so it is taken as level with them, which narrows the chemical potentials' range or fixes them.", "At a charge of 0 the defect can capture an electron from the conduction-band bottom, which frees 3.09 eV. Its luminescence isn't settled, since its levels aren't, so these numbers are only for information. The atoms then move, by 3.5 amu^½ Å in mass-weighted distance, and give 0.79 eV to phonons, so the emission peaks at 2.30 eV. Of that relaxation, 0.34 eV is the correction for the cell's size, mostly for the ions' polarisation beyond it. The motion and its forces are only those within the cell. By the forces that set off that motion, the phonons' mean energy is 87 meV, and so the Huang–Rhys factor is 9.0. That makes the band 0.62 eV wide at half its height in the cold, and 0.64 eV at 300 K. The two states' parabolas cross 1.7 eV up, which is the classical barrier to capture without light. Any error in HSE06's gap passes into these energies.", "At a charge of +3, +2, +1 and −3 at least one starting structure didn't settle, or rearranged the whole cell, and is left out. It didn't settle on every site, so a lower one may have been missed. The spin isn't settled, since with one unpaired electron the charge of 0 lies only about 0.10 eV higher than with three.", "These further numbers aren't settled. States at a charge of +3 and −3 aren't counted, since the whole cell rearranged. If they are counted, then by r²SCAN+rVV10's own states, at +3, +1, 0, −1, −2 and −3, (−2/−3) lies 1.08 eV below the conduction-band bottom, and the uncounted state at a charge of +3 misses being stable by 1.01 eV."], "on_the_method": {"known_error": "This sort of defect wasn't checked systematically, but donors' levels deeper than 0.1 eV were 0.4 eV from measured ones on average, and anion vacancies' 0.6 eV; formation energies were 0.5 eV off for Schottky and Frenkel pairs, nearly all in halides, and a like calculation of neutral oxygen vacancies was 0.8 eV off."}}, "run_times": {"this_property": ["Our DFT code, r²SCAN single point, 2 runs (74 atoms): 9 s (18 k-points) and 24 s (60 k-points) on 16 vCPUs (AMD EPYC).", "Our DFT code, r²SCAN single point with band energies, 3 runs (74 atoms): from 19 s (36 k-points, bands at 4 k-points) to 49 s (18 k-points, bands at 69 k-points) on 16 vCPUs (AMD EPYC), summing to 99 s.", "Our DFT code, HSE06 single point with band energies (74 atoms, 8 k-points, bands at 2 k-points): 6.3 min on 32 vCPUs (Intel Xeon).", "Our DFT code, r²SCAN DFPT Γ-point phonons, permittivity and Born charges with their ground state (74 atoms, 18 k-points, further k-points of its own for the field's response): 4.2 min on 16 vCPUs (AMD EPYC).", "pydefect, finite-size charge corrections, 27 runs: 2 to 3 s each on 4 vCPUs, summing to 56 s.", "Its runs, timed or not, include those on the perfect crystal, and any on an element, but not those behind its hull of competing phases."]}}